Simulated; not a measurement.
{"formula": "VNiZn", "space_group": "Pmmn", "property": "magnetic moments under pressure", "method": {"name": "r²SCAN, from cells of slightly less and more volume with the shape and atoms relaxed, at 0 K", "program": "dft", "known_error": "In our tests of r²SCAN on three strongly magnetic metals, the net moment's fall with pressure was within 12% of the measured one in two of them, but three times too small in YFe₂, and in 29 crystals whose d ln m/d ln V was 1 or more, another meta-GGA found no magnetic order in half, and typically differed by a factor of two in the rest."}, "caution": "The crystal's structure or ground state is in some doubt; see the notes after the results.", "values": {"log_moment_slope_with_log_volume": 8.69, "hydrostatic_bulk_modulus_GPa": 157}, "structure": {"origin_choice": 2, "cell": {"a": 2.817, "b": 3.09, "c": 8.523}, "sites": [["V", "2a", 0.25, 0.25, 0.0887], ["Ni", "2a", 0.25, 0.25, 0.7537], ["Zn", "2a", 0.25, 0.25, 0.4096]], "relaxed_in": "r²SCAN", "starting_structure": "a calculated one from the Alexandria database"}, "ground_state": {"method": "r²SCAN", "program": "dft", "energy_above_hull_meV_per_atom": 55, "magnetic_order": "antiferromagnetic", "kind_of_order_is_decided_in_this_method": false}, "notes_on_the_results": {"notes": ["With 2% less and more volume (steps of 0.02 in ln V), and the shape and atoms relaxed, in the same magnetic order, the pressure changes by +3.29 and −2.98 GPa, which is a bulk modulus of 157 GPa. Each 1% of volume changes a by 0.46%, b by 0.07% and c by 0.47%.", "The integral of the spin density's size, which is 0.21 μB per atom, changes by −17.39% when squeezed and by +17.36% when stretched, so d ln m/d ln V is 8.69.", "The remaining notes are on the crystal's structure and ground state.", "The crystal's relaxation began in space group P4/nmm with 6 atoms in the primitive cell, and didn't keep that symmetry.", "The magnetic order is undecided, since the lowest states are too close to rank with confidence. DFT often gives a metal weak moments that the real one lacks, so this one's may not be real.", "The pattern of the opposed spins is in doubt, since the order that was lowest in rougher runs seems to lack a change of structure by which the ground state gained.", "Against the structure on which the magnetic orders were first compared, the lowest one's relaxation strains the crystal by up to 4.8%."]}, "run_times": {"this_property": ["r²SCAN relaxation in a fixed cell, 8 runs (12 atoms, 576 k-points, spin-polarised): from 23 s (1 step) to 3.5 min (4 steps) on 16 vCPUs, summing to 13 min."]}}